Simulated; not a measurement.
{"formula": "CmHPo", "space_group": "P-6m2", "property": "Bader charges", "method": {"name": "r²SCAN, with Bader's analysis of the density", "program": "our DFT code", "known_error": "In our tests on over 100 crystals, our DFT code's and VASP's mean charges of an element differed by 0.01 e in the median, and by about 0.3 e at most, in perchlorates, where our DFT code's match a calculation with all the electrons."}, "notes": ["A Bader charge is not an oxidation state: in a salt it's usually smaller, and in an alloy it also counts how the atoms share the space.", "Our own script averages the atoms' charges, and gives any maximum of the density on a bond between two like atoms of a non-metal or metalloid to those atoms.", "The values leave out spin–orbit coupling.", "The remaining notes are on the crystal's structure and ground state.", "Nearly all the compounds of Cm and Po from which the hull is built are copies of like elements' compounds, so a missing competing phase is likelier than usual.", "Without spin–orbit coupling, the gap in r²SCAN of a compound of Pb, Bi or Po can be far wider than the real one, as it is in PbTe and Bi₂Te₃.", "With spin–orbit coupling a gap in r²SCAN is usually too narrow, so it needn't be nearer the real one than the gap without.", "r²SCAN can choose the wrong magnetic order, or give one to a crystal that really has none."], "values": {"mean_charges_e": {"Cm": 1.59, "H": -0.61, "Po": -0.98}, "mean_basin_volumes_Å3": {"Cm": 20.5, "H": 8.6, "Po": 36.7}}, "structure": {"cell": {"a": 4.138, "c": 4.444}, "sites": [["Cm", "1a", 0, 0, 0], ["H", "1c", "1/3", "2/3", 0], ["Po", "1f", "2/3", "1/3", 0.5]], "relaxed_in": "r²SCAN", "starting_structure": "a guess, made by putting other elements into another crystal's structure, with its cell estimated from like compounds, by learned potentials and a fit to DFT's volumes"}, "ground_state": {"method": "r²SCAN", "program": "our DFT code", "energy_above_hull_meV_per_atom": 0, "magnetic_order": "antiferromagnetic"}, "run_times": {"this_property": ["Our DFT code, r²SCAN single point with Bader charges (12 atoms, 360 k-points, spin-polarised): 83 s on 16 vCPUs (Intel Xeon)."]}}